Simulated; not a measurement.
{"subject": "A step of wet etching: the Si–N bond of Si(NH₂)₂F–NH₂, attacked in water by H₃PO₄, with 3 further water molecules", "context": "The cluster is a free molecule that stands for one site of silicon nitride, with no lattice to hold it. The etchant is met in hot phosphoric acid. Clusters and etchants are crossed systematically, so this needn't be a workable etch, and one step's rate isn't a film's etch rate.", "cluster_smiles": "N[Si:1](N)(F)[NH2:2]", "etchant_smiles": "[OH:3]P(O)(O)=O", "numbered_atoms": "1 is the centre, 2 leaves it, and 3 or an atom like it attacks. Protons on N, O, S and halogens are free to move, so the names are of the starting forms.", "total_charge": 0, "method": {"search": "A learned potential (OrbMol-v2), with a correction for the solvent that we fitted to DFT, searched at random for the complexes, intermediates and saddles, with protons passing directly or by way of the other molecules. It kept only paths on which the named etchant breaks the named bond, though a water may bind the centre too, and which leave the cluster's other bonds whole. So an attack by another of the molecules, on another bond or on a capping group may be faster. Most of that search ran on a quicker network that we taught to copy the potential, which then refined the lowest. All structures are closed shells, so no path by way of radicals, or of the solid's own electrons and holes, was searched.", "structures_and_vibrations": "B3LYP-D4 in PySCF, in a C-PCM continuum of water with SMD's radii (but at least 2 Å for metals), then converged the lowest candidates, followed each saddle downhill to both its ends by relaxations in short steps, and gave the vibrations, by differences of its forces. Its basis is def2-SVP on H to F, and def2-TZVP on heavier atoms without the main groups' f functions, with diffuse functions on N, chalcogens and halogens. Every structure, vibration and energy here is from DFT or beyond. ", "energies": "Final energies are single points by PySCF, in the def2-TZVPD basis with density fitting, in SMD's continuum of water at 25 °C, with SMD18's radii for Br and I and at least 2 Å for each metal. Elements past Kr have def2's scalar-relativistic core potentials, and there is no other relativity, no spin–orbit coupling and no counterpoise correction. The second continuum is C-PCM, with 1.2 times the van der Waals radii (1.32 Å for H, and at least 2.4 Å for metals) and no surface tensions. The values in a vacuum are on the same structures. There most ions with two or more negative charges don't bind their last electrons, which only the basis holds in. CCSD(T) is a composite estimate of its basis limit in a vacuum, with ωB97M-V's solvation energy added: Hartree–Fock in quadruple zeta, MP2's correlation extrapolated from triple and quadruple zeta (both by PySCF), and Psi4's DLPNO-CCSD(T) less its local MP2 in triple zeta, with its normal cut-offs, but for a tight one on pairs and looser ones on triples. The bases are jun-cc-pV(n+d)Z for H, B to F and Al to Cl, cc-pwCVnZ for the d block, and aug-cc-pwCVnZ less its highest diffuse shell for the heavier p block, with core potentials from Cu on. The d block's outer cores and the heavier p block's d shells are correlated, and other cores are frozen. On 14 small reactions of ours, the local approximation was 0.014 eV (0.6% of their mean size) from canonical CCSD(T) on average, and at most 0.04 eV (3%), and bound every complex a little too weakly.", "charges_and_bond_orders": "Charges, Wiberg's bond orders (both in intrinsic atomic orbitals) and frontier levels are ωB97M-V's in SMD. Atoms are numbered by their lines in that point's own structure, and angles are in degrees.", "free_energies": "A free energy adds to each method's energy the zero-point and thermal terms of a rigid rotor and harmonic oscillator, with Grimme's free-rotor entropy for soft modes, at 1 mol/L. Each state is the lowest arrangement that was found for it, with no symmetry number or entropy of conformers, so values are for one bond. Changes of conformer and of hydrogen bonds, the moves of protons away from an intermediate's centre or within the reactants' and products' complexes, and a metal's uptake of water are all taken to be fast.", "barriers_and_rates": "The barrier is the largest rise in free energy along the path, from the separate reactants, their complex, or any intermediate that is reached before that rise's top. B3LYP-D4, with estimated thermal terms, judges which minima off the path are so reached. But where such a minimum seemed deep enough to raise the barrier, and its way in lay within about 30 kJ/mol of that top, ωB97M-V at 25 °C settles it for all methods. Every method's barrier is along the path that is lowest by ωB97M-V, which needn't be its own lowest. Rates are Eyring's, with no tunnelling or recrossing. The continuum is that of pure water at 25 °C at every temperature, which is a rough stand-in for a hot or concentrated bath, and its own entropy is counted in the energy. Bringing molecules together costs a gas's entropy here, so a barrier from the separate reactants probably grows too fast with temperature, by roughly 15 kJ/mol in 100 K, and these rates give no reliable activation energy."}, "known_errors": "These calculations missed their check against measurements, in every method. On 31 measured rates of molecules in water, ωB97M-V's barriers are 13 kJ/mol (17%) off on average, which is over a hundredfold in rate. It orders 49 of 53 clearly different pairs of molecules' rates rightly, but its differences are about as far off as the measured ones are large. Against 19 etch rates of Si, Ge and their compounds, each taken as one site's barrier, it's 27 kJ/mol (30%) off, and orders only 16 of 21 clear pairs rightly, so it doesn't predict selectivities. Its 22 activation energies are 30 kJ/mol (51%) too low on average. No molecule tested an oxidation, fluoride's attack on Si, or any bond of Si or Ge but Si–O, and nothing tested HfO₂, ZrO₂, a low-k film or any III–V compound but AlN. For Si–N bonds, ωB97M-V's barriers are 38 kJ/mol (40%) too low on average against six etch rates of silicon nitride, and they wrongly make it faster than silica in dilute HF. In our own tests, three new searches in place of the one, with an earlier and less thorough way of following them up, moved 102 barriers by 4 kJ/mol (6%) on average, 13 of them by over 10, and by at most 26. Converging and vibrating the structures again in a triple-zeta basis on every atom moved 21 smaller cases' barriers by 1.2 kJ/mol (1.4%) on average, and by at most 4. The forces leave out the grid's response. Adding it, on a finer grid, moved 34 structures' free energies by 0.3 kJ/mol on average (0.4% of a typical barrier), and by at most 3.", "separate_reactants": {"about": "The zero of every level is the cluster alone at 1 mol/L, and the etchant together with its waters at 1 mol/L, each in the continuum.", "cluster": {"centre": "Si2", "centre's_charge": 1.85, "centre's_neighbours": [{"atoms": "Si2–N4", "group": "NH₂, which leaves", "length_ang": 1.7, "bond_order": 0.83, "charge": -1.06, "hydrogen_bonds_accepted": 0}, {"atoms": "Si2–N1", "group": "NH₂", "length_ang": 1.697, "bond_order": 0.84, "charge": -1.06, "hydrogen_bonds_accepted": 0, "angle_from_the_leaving_atom": 112}, {"atoms": "Si2–N3", "group": "NH₂", "length_ang": 1.704, "bond_order": 0.82, "charge": -1.07, "hydrogen_bonds_accepted": 0, "angle_from_the_leaving_atom": 115}, {"atoms": "Si2–F5", "group": "F", "length_ang": 1.645, "bond_order": 0.57, "charge": -0.61, "hydrogen_bonds_accepted": 0, "angle_from_the_leaving_atom": 101}], "highest_filled_eV": -9.662, "lowest_empty_eV": 0.86}, "etchant_with_its_waters": {"molecules": "H₃PO₄ + 3 H₂O", "highest_filled_eV": -11.023, "imaginary_modes_counted_as_real_per_cm": ["14i"]}}, "mechanism": "associative: the centre takes a new group, and the bond breaks afterwards", "lowest_path_found": [{"point": "the reactants' complex", "molecules": "SiH₇N₃F⁺ + H₂PO₄⁻ + 3 H₂O", "free_energy_at_25_C_kJ_per_mol": {"ωB97M-V": 6.4, "PBE0-D3(BJ)": -6.3, "r²SCAN-D4": -5.9, "LC-ωPBE-D3(BJ)": 1.1, "ωB97M-V in C-PCM": 11.6}, "energy_without_thermal_terms_by_ωB97M-V_kJ_per_mol": -68.4, "centre": "Si2", "centre's_charge": 1.91, "centre's_neighbours": [{"atoms": "Si2–N5", "group": "NH₃, which leaves", "length_ang": 1.807, "bond_order": 0.58, "charge": -0.83, "hydrogen_bonds_accepted": 0}, {"atoms": "Si2–N1", "group": "NH₂", "length_ang": 1.695, "bond_order": 0.85, "charge": -1.03, "hydrogen_bonds_accepted": 1, "angle_from_the_leaving_atom": 103}, {"atoms": "Si2–N3", "group": "NH₂", "length_ang": 1.668, "bond_order": 0.91, "charge": -1.05, "hydrogen_bonds_accepted": 0, "angle_from_the_leaving_atom": 115}, {"atoms": "Si2–F4", "group": "F", "length_ang": 1.609, "bond_order": 0.64, "charge": -0.57, "hydrogen_bonds_accepted": 0, "angle_from_the_leaving_atom": 101}]}, {"point": "saddle 1", "what": "Between the two ends of its descents, Si2–O10 forms.", "unstable_mode_per_cm": "37i", "that_mode_mostly_changes": ["Si2–O10"], "free_energy_at_25_C_kJ_per_mol": {"ωB97M-V": 12.0, "PBE0-D3(BJ)": 4.8, "r²SCAN-D4": 2.6, "LC-ωPBE-D3(BJ)": 10.1, "ωB97M-V in C-PCM": 12.5}, "energy_without_thermal_terms_by_ωB97M-V_kJ_per_mol": -57.7, "centre": "Si2", "centre's_charge": 1.91, "centre's_neighbours": [{"atoms": "Si2–N5", "group": "NH₃, which leaves", "length_ang": 1.836, "bond_order": 0.53, "charge": -0.82, "hydrogen_bonds_accepted": 0}, {"atoms": "Si2–N1", "group": "NH₂", "length_ang": 1.676, "bond_order": 0.88, "charge": -1.06, "hydrogen_bonds_accepted": 0, "angle_from_the_leaving_atom": 111}, {"atoms": "Si2–N3", "group": "NH₂", "length_ang": 1.678, "bond_order": 0.88, "charge": -1.06, "hydrogen_bonds_accepted": 0, "angle_from_the_leaving_atom": 110}, {"atoms": "Si2–F4", "group": "F", "length_ang": 1.613, "bond_order": 0.63, "charge": -0.58, "hydrogen_bonds_accepted": 0, "angle_from_the_leaving_atom": 99}, {"atoms": "Si2–O10", "group": "O(P)", "length_ang": 3.056, "bond_order": 0.04, "charge": -1.06, "hydrogen_bonds_accepted": 1, "angle_from_the_leaving_atom": 84}]}, {"point": "intermediate 1", "what": "an adduct", "molecules": "SiH₉PN₃O₄F + 3 H₂O", "free_energy_at_25_C_kJ_per_mol": {"ωB97M-V": -35.9, "PBE0-D3(BJ)": -40.3, "r²SCAN-D4": -45.5, "LC-ωPBE-D3(BJ)": -39.5, "ωB97M-V in C-PCM": -33.9}, "energy_without_thermal_terms_by_ωB97M-V_kJ_per_mol": -124.7, "centre": "Si2", "centre's_charge": 1.81, "centre's_neighbours": [{"atoms": "Si2–N5", "group": "NH₃, which leaves", "length_ang": 1.989, "bond_order": 0.42, "charge": -0.77, "hydrogen_bonds_accepted": 0}, {"atoms": "Si2–N1", "group": "NH₂", "length_ang": 1.742, "bond_order": 0.76, "charge": -1.0, "hydrogen_bonds_accepted": 1, "angle_from_the_leaving_atom": 89}, {"atoms": "Si2–N3", "group": "NH₂", "length_ang": 1.726, "bond_order": 0.8, "charge": -1.01, "hydrogen_bonds_accepted": 1, "angle_from_the_leaving_atom": 89}, {"atoms": "Si2–F4", "group": "F", "length_ang": 1.694, "bond_order": 0.51, "charge": -0.64, "hydrogen_bonds_accepted": 0, "angle_from_the_leaving_atom": 177}, {"atoms": "Si2–O10", "group": "O(P)", "length_ang": 1.706, "bond_order": 0.59, "charge": -0.98, "hydrogen_bonds_accepted": 0, "angle_from_the_leaving_atom": 84}]}, {"point": "saddle 2", "what": "Between the two ends of its descents, H21 moves from O8 to N3.", "unstable_mode_per_cm": "377i", "that_mode_mostly_changes": ["N3–H21", "O8–H21"], "free_energy_at_25_C_kJ_per_mol": {"ωB97M-V": -28.2, "PBE0-D3(BJ)": -38.2, "r²SCAN-D4": -44.5, "LC-ωPBE-D3(BJ)": -35.1, "ωB97M-V in C-PCM": -27.0}, "energy_without_thermal_terms_by_ωB97M-V_kJ_per_mol": -109.3, "centre": "Si2", "centre's_charge": 1.82, "centre's_neighbours": [{"atoms": "Si2–N5", "group": "NH₃, which leaves", "length_ang": 1.97, "bond_order": 0.44, "charge": -0.78, "hydrogen_bonds_accepted": 0}, {"atoms": "Si2–N1", "group": "NH₂", "length_ang": 1.696, "bond_order": 0.9, "charge": -1.02, "hydrogen_bonds_accepted": 0, "angle_from_the_leaving_atom": 89}, {"atoms": "Si2–N3", "group": "NH₂", "length_ang": 1.776, "bond_order": 0.67, "charge": -0.95, "hydrogen_bonds_accepted": 1, "angle_from_the_leaving_atom": 90}, {"atoms": "Si2–F4", "group": "F", "length_ang": 1.717, "bond_order": 0.48, "charge": -0.62, "hydrogen_bonds_accepted": 1, "angle_from_the_leaving_atom": 179}, {"atoms": "Si2–O10", "group": "O(P)", "length_ang": 1.71, "bond_order": 0.59, "charge": -0.98, "hydrogen_bonds_accepted": 0, "angle_from_the_leaving_atom": 88}], "other_changing_bonds": [{"atoms": "N3–H21", "length_ang": 1.451, "bond_order": 0.3}, {"atoms": "O8–H21", "length_ang": 1.112, "bond_order": 0.53}]}, {"point": "intermediate 2", "what": "an adduct", "molecules": "SiH₉PN₃O₄F + 3 H₂O", "free_energy_at_25_C_kJ_per_mol": {"ωB97M-V": -67.4, "PBE0-D3(BJ)": -74.9, "r²SCAN-D4": -79.5, "LC-ωPBE-D3(BJ)": -73.6, "ωB97M-V in C-PCM": -61.6}, "energy_without_thermal_terms_by_ωB97M-V_kJ_per_mol": -163.5, "centre": "Si2", "centre's_charge": 1.86, "centre's_neighbours": [{"atoms": "Si2–N5", "group": "NH₃, which leaves", "length_ang": 1.924, "bond_order": 0.48, "charge": -0.77, "hydrogen_bonds_accepted": 0}, {"atoms": "Si2–N1", "group": "NH₃", "length_ang": 1.932, "bond_order": 0.47, "charge": -0.77, "hydrogen_bonds_accepted": 0, "angle_from_the_leaving_atom": 177}, {"atoms": "Si2–N3", "group": "NH₂", "length_ang": 1.713, "bond_order": 0.83, "charge": -1.02, "hydrogen_bonds_accepted": 1, "angle_from_the_leaving_atom": 92}, {"atoms": "Si2–F4", "group": "F", "length_ang": 1.636, "bond_order": 0.59, "charge": -0.6, "hydrogen_bonds_accepted": 0, "angle_from_the_leaving_atom": 88}, {"atoms": "Si2–O9", "group": "O(P)", "length_ang": 1.655, "bond_order": 0.67, "charge": -0.99, "hydrogen_bonds_accepted": 0, "angle_from_the_leaving_atom": 91}]}, {"point": "saddle 3", "what": "Between the two ends of its descents, Si2–O11 forms.", "unstable_mode_per_cm": "72i", "that_mode_mostly_changes": ["Si2–O11"], "free_energy_at_25_C_kJ_per_mol": {"ωB97M-V": -33.0, "PBE0-D3(BJ)": -34.9, "r²SCAN-D4": -39.8, "LC-ωPBE-D3(BJ)": -38.4, "ωB97M-V in C-PCM": -26.3}, "energy_without_thermal_terms_by_ωB97M-V_kJ_per_mol": -122.2, "centre": "Si2", "centre's_charge": 1.86, "centre's_neighbours": [{"atoms": "Si2–N5", "group": "NH₃, which leaves", "length_ang": 1.898, "bond_order": 0.51, "charge": -0.76, "hydrogen_bonds_accepted": 0}, {"atoms": "Si2–N1", "group": "NH₃", "length_ang": 1.888, "bond_order": 0.52, "charge": -0.77, "hydrogen_bonds_accepted": 0, "angle_from_the_leaving_atom": 146}, {"atoms": "Si2–N3", "group": "NH₂", "length_ang": 1.72, "bond_order": 0.79, "charge": -1.03, "hydrogen_bonds_accepted": 1, "angle_from_the_leaving_atom": 108}, {"atoms": "Si2–F4", "group": "F", "length_ang": 1.675, "bond_order": 0.54, "charge": -0.62, "hydrogen_bonds_accepted": 0, "angle_from_the_leaving_atom": 86}, {"atoms": "Si2–O10", "group": "O(P)", "length_ang": 1.705, "bond_order": 0.6, "charge": -1.0, "hydrogen_bonds_accepted": 0, "angle_from_the_leaving_atom": 86}, {"atoms": "Si2–O11", "group": "OH₂", "length_ang": 2.791, "bond_order": 0.07, "charge": -0.79, "hydrogen_bonds_accepted": 0, "angle_from_the_leaving_atom": 71}]}, {"point": "intermediate 3", "what": "an adduct", "molecules": "SiH₁₁PN₃O₅F + 2 H₂O", "free_energy_at_25_C_kJ_per_mol": {"ωB97M-V": -49.7, "PBE0-D3(BJ)": -54.5, "r²SCAN-D4": -63.1, "LC-ωPBE-D3(BJ)": -58.6, "ωB97M-V in C-PCM": -40.1}, "energy_without_thermal_terms_by_ωB97M-V_kJ_per_mol": -148.1, "centre": "Si2", "centre's_charge": 1.81, "centre's_neighbours": [{"atoms": "Si2–N5", "group": "NH₃, which leaves", "length_ang": 1.947, "bond_order": 0.46, "charge": -0.75, "hydrogen_bonds_accepted": 0}, {"atoms": "Si2–N1", "group": "NH₃", "length_ang": 1.916, "bond_order": 0.49, "charge": -0.76, "hydrogen_bonds_accepted": 0, "angle_from_the_leaving_atom": 172}, {"atoms": "Si2–N3", "group": "NH₂", "length_ang": 1.79, "bond_order": 0.68, "charge": -1.0, "hydrogen_bonds_accepted": 1, "angle_from_the_leaving_atom": 95}, {"atoms": "Si2–F4", "group": "F", "length_ang": 1.696, "bond_order": 0.51, "charge": -0.64, "hydrogen_bonds_accepted": 0, "angle_from_the_leaving_atom": 88}, {"atoms": "Si2–O10", "group": "O(P)", "length_ang": 1.722, "bond_order": 0.57, "charge": -1.01, "hydrogen_bonds_accepted": 0, "angle_from_the_leaving_atom": 88}, {"atoms": "Si2–O11", "group": "OH₂", "length_ang": 1.94, "bond_order": 0.38, "charge": -0.7, "hydrogen_bonds_accepted": 0, "angle_from_the_leaving_atom": 87}]}, {"point": "saddle 4", "what": "Between the two ends of its descents, H16 moves from O6 to N3.", "unstable_mode_per_cm": "510i", "that_mode_mostly_changes": ["N3–H16", "O6–H16"], "free_energy_at_25_C_kJ_per_mol": {"ωB97M-V": -53.3, "PBE0-D3(BJ)": -60.3, "r²SCAN-D4": -71.4, "LC-ωPBE-D3(BJ)": -65.4, "ωB97M-V in C-PCM": -38.7}, "energy_without_thermal_terms_by_ωB97M-V_kJ_per_mol": -143.6, "note": "By ωB97M-V, with the thermal terms, it lies under a neighbouring minimum, and so is no barrier from that side.", "centre": "Si2", "centre's_charge": 1.81, "centre's_neighbours": [{"atoms": "Si2–N5", "group": "NH₃, which leaves", "length_ang": 1.911, "bond_order": 0.49, "charge": -0.77, "hydrogen_bonds_accepted": 0}, {"atoms": "Si2–N1", "group": "NH₃", "length_ang": 1.958, "bond_order": 0.47, "charge": -0.75, "hydrogen_bonds_accepted": 0, "angle_from_the_leaving_atom": 174}, {"atoms": "Si2–N3", "group": "NH₂", "length_ang": 1.822, "bond_order": 0.63, "charge": -0.94, "hydrogen_bonds_accepted": 1, "angle_from_the_leaving_atom": 95}, {"atoms": "Si2–F4", "group": "F", "length_ang": 1.686, "bond_order": 0.52, "charge": -0.64, "hydrogen_bonds_accepted": 0, "angle_from_the_leaving_atom": 89}, {"atoms": "Si2–O10", "group": "O(P)", "length_ang": 1.715, "bond_order": 0.57, "charge": -1.02, "hydrogen_bonds_accepted": 0, "angle_from_the_leaving_atom": 89}, {"atoms": "Si2–O11", "group": "OH₂", "length_ang": 1.908, "bond_order": 0.4, "charge": -0.69, "hydrogen_bonds_accepted": 0, "angle_from_the_leaving_atom": 89}], "other_changing_bonds": [{"atoms": "N3–H16", "length_ang": 1.423, "bond_order": 0.33}, {"atoms": "O6–H16", "length_ang": 1.125, "bond_order": 0.52}]}, {"point": "intermediate 4", "what": "an adduct", "molecules": "SiH₁₁PN₃O₅F + 2 H₂O", "free_energy_at_25_C_kJ_per_mol": {"ωB97M-V": -74.7, "PBE0-D3(BJ)": -80.9, "r²SCAN-D4": -91.2, "LC-ωPBE-D3(BJ)": -88.2, "ωB97M-V in C-PCM": -52.1}, "energy_without_thermal_terms_by_ωB97M-V_kJ_per_mol": -176.6, "centre": "Si2", "centre's_charge": 1.83, "centre's_neighbours": [{"atoms": "Si2–N5", "group": "NH₃, which leaves", "length_ang": 1.909, "bond_order": 0.5, "charge": -0.77, "hydrogen_bonds_accepted": 0}, {"atoms": "Si2–N1", "group": "NH₃", "length_ang": 1.928, "bond_order": 0.49, "charge": -0.77, "hydrogen_bonds_accepted": 0, "angle_from_the_leaving_atom": 177}, {"atoms": "Si2–N3", "group": "NH₃", "length_ang": 1.926, "bond_order": 0.49, "charge": -0.76, "hydrogen_bonds_accepted": 0, "angle_from_the_leaving_atom": 91}, {"atoms": "Si2–F4", "group": "F", "length_ang": 1.68, "bond_order": 0.53, "charge": -0.63, "hydrogen_bonds_accepted": 0, "angle_from_the_leaving_atom": 89}, {"atoms": "Si2–O10", "group": "O(P)", "length_ang": 1.682, "bond_order": 0.62, "charge": -1.03, "hydrogen_bonds_accepted": 0, "angle_from_the_leaving_atom": 89}, {"atoms": "Si2–O11", "group": "OH₂", "length_ang": 1.843, "bond_order": 0.45, "charge": -0.7, "hydrogen_bonds_accepted": 0, "angle_from_the_leaving_atom": 91}]}, {"point": "saddle 5", "what": "Between the two ends of its descents, H23 moves from O11 to O12, H26 moves from O12 to O13 and H27 moves from O13 to O8.", "unstable_mode_per_cm": "425i", "that_mode_mostly_changes": ["O11–H23", "O12–H23"], "free_energy_at_25_C_kJ_per_mol": {"ωB97M-V": -66.4, "PBE0-D3(BJ)": -78.9, "r²SCAN-D4": -89.5, "LC-ωPBE-D3(BJ)": -83.8, "ωB97M-V in C-PCM": -36.4}, "energy_without_thermal_terms_by_ωB97M-V_kJ_per_mol": -161.2, "centre": "Si2", "centre's_charge": 1.83, "centre's_neighbours": [{"atoms": "Si2–N5", "group": "NH₃, which leaves", "length_ang": 1.939, "bond_order": 0.47, "charge": -0.76, "hydrogen_bonds_accepted": 0}, {"atoms": "Si2–N1", "group": "NH₃", "length_ang": 1.927, "bond_order": 0.49, "charge": -0.77, "hydrogen_bonds_accepted": 0, "angle_from_the_leaving_atom": 177}, {"atoms": "Si2–N3", "group": "NH₃", "length_ang": 1.936, "bond_order": 0.49, "charge": -0.77, "hydrogen_bonds_accepted": 0, "angle_from_the_leaving_atom": 89}, {"atoms": "Si2–F4", "group": "F", "length_ang": 1.693, "bond_order": 0.51, "charge": -0.64, "hydrogen_bonds_accepted": 0, "angle_from_the_leaving_atom": 89}, {"atoms": "Si2–O10", "group": "O(P)", "length_ang": 1.702, "bond_order": 0.61, "charge": -1.03, "hydrogen_bonds_accepted": 0, "angle_from_the_leaving_atom": 89}, {"atoms": "Si2–O11", "group": "OH", "length_ang": 1.779, "bond_order": 0.52, "charge": -0.78, "hydrogen_bonds_accepted": 1, "angle_from_the_leaving_atom": 90}], "other_changing_bonds": [{"atoms": "O11–H23", "length_ang": 1.234, "bond_order": 0.39}, {"atoms": "O12–H23", "length_ang": 1.177, "bond_order": 0.45}, {"atoms": "O12–H26", "length_ang": 1.034, "bond_order": 0.64}, {"atoms": "O13–H26", "length_ang": 1.518, "bond_order": 0.2}]}, {"point": "intermediate 5", "what": "an adduct", "molecules": "SiH₁₁PN₃O₅F + 2 H₂O", "free_energy_at_25_C_kJ_per_mol": {"ωB97M-V": -119.7, "PBE0-D3(BJ)": -123.0, "r²SCAN-D4": -130.9, "LC-ωPBE-D3(BJ)": -130.0, "ωB97M-V in C-PCM": -110.8}, "energy_without_thermal_terms_by_ωB97M-V_kJ_per_mol": -221.2, "centre": "Si2", "centre's_charge": 1.83, "centre's_neighbours": [{"atoms": "Si2–N5", "group": "NH₃, which leaves", "length_ang": 1.946, "bond_order": 0.46, "charge": -0.76, "hydrogen_bonds_accepted": 0}, {"atoms": "Si2–N1", "group": "NH₃", "length_ang": 1.928, "bond_order": 0.48, "charge": -0.77, "hydrogen_bonds_accepted": 0, "angle_from_the_leaving_atom": 176}, {"atoms": "Si2–N3", "group": "NH₃", "length_ang": 1.951, "bond_order": 0.47, "charge": -0.77, "hydrogen_bonds_accepted": 0, "angle_from_the_leaving_atom": 89}, {"atoms": "Si2–F4", "group": "F", "length_ang": 1.702, "bond_order": 0.5, "charge": -0.65, "hydrogen_bonds_accepted": 0, "angle_from_the_leaving_atom": 88}, {"atoms": "Si2–O10", "group": "O(P)", "length_ang": 1.726, "bond_order": 0.56, "charge": -1.01, "hydrogen_bonds_accepted": 0, "angle_from_the_leaving_atom": 88}, {"atoms": "Si2–O11", "group": "OH", "length_ang": 1.727, "bond_order": 0.6, "charge": -0.89, "hydrogen_bonds_accepted": 1, "angle_from_the_leaving_atom": 92}]}, {"point": "saddle 6", "what": "Between the two ends of its descents, Si2–N5 breaks.", "unstable_mode_per_cm": "106i", "that_mode_mostly_changes": ["Si2–N5"], "free_energy_at_25_C_kJ_per_mol": {"ωB97M-V": -78.4, "PBE0-D3(BJ)": -77.2, "r²SCAN-D4": -87.3, "LC-ωPBE-D3(BJ)": -80.3, "ωB97M-V in C-PCM": -76.0}, "energy_without_thermal_terms_by_ωB97M-V_kJ_per_mol": -163.1, "centre": "Si2", "centre's_charge": 1.9, "centre's_neighbours": [{"atoms": "Si2–N5", "group": "NH₃, which leaves", "length_ang": 3.047, "bond_order": 0.07, "charge": -0.86, "hydrogen_bonds_accepted": 0}, {"atoms": "Si2–N1", "group": "NH₃", "length_ang": 1.908, "bond_order": 0.49, "charge": -0.76, "hydrogen_bonds_accepted": 0, "angle_from_the_leaving_atom": 75}, {"atoms": "Si2–N3", "group": "NH₃", "length_ang": 1.899, "bond_order": 0.5, "charge": -0.77, "hydrogen_bonds_accepted": 0, "angle_from_the_leaving_atom": 90}, {"atoms": "Si2–F4", "group": "F", "length_ang": 1.65, "bond_order": 0.57, "charge": -0.61, "hydrogen_bonds_accepted": 0, "angle_from_the_leaving_atom": 72}, {"atoms": "Si2–O10", "group": "O(P)", "length_ang": 1.684, "bond_order": 0.62, "charge": -1.0, "hydrogen_bonds_accepted": 0, "angle_from_the_leaving_atom": 70}, {"atoms": "Si2–O11", "group": "OH", "length_ang": 1.64, "bond_order": 0.76, "charge": -0.94, "hydrogen_bonds_accepted": 0, "angle_from_the_leaving_atom": 174}]}, {"point": "the products' complex", "molecules": "SiH₇PN₂O₅F⁻ + NH₄⁺ + 2 H₂O", "free_energy_at_25_C_kJ_per_mol": {"ωB97M-V": -113.6, "PBE0-D3(BJ)": -119.5, "r²SCAN-D4": -130.6, "LC-ωPBE-D3(BJ)": -120.6, "ωB97M-V in C-PCM": -100.5}, "energy_without_thermal_terms_by_ωB97M-V_kJ_per_mol": -210.5, "centre": "Si2", "centre's_charge": 1.91, "centre's_neighbours": [{"atoms": "Si2–N5", "group": "NH₄, which leaves", "length_ang": 3.941, "bond_order": 0, "charge": -0.62, "hydrogen_bonds_accepted": 0}, {"atoms": "Si2–N1", "group": "NH₃", "length_ang": 1.907, "bond_order": 0.49, "charge": -0.77, "hydrogen_bonds_accepted": 0}, {"atoms": "Si2–N3", "group": "NH₃", "length_ang": 1.934, "bond_order": 0.47, "charge": -0.77, "hydrogen_bonds_accepted": 0}, {"atoms": "Si2–F4", "group": "F", "length_ang": 1.635, "bond_order": 0.59, "charge": -0.6, "hydrogen_bonds_accepted": 0}, {"atoms": "Si2–O10", "group": "O(P)", "length_ang": 1.64, "bond_order": 0.7, "charge": -1.01, "hydrogen_bonds_accepted": 0}, {"atoms": "Si2–O11", "group": "OH", "length_ang": 1.652, "bond_order": 0.74, "charge": -0.91, "hydrogen_bonds_accepted": 0}]}], "barrier": {"at_25_C_kJ_per_mol": {"ωB97M-V": 41.3, "PBE0-D3(BJ)": 45.8, "r²SCAN-D4": 43.6, "LC-ωPBE-D3(BJ)": 49.7, "ωB97M-V in C-PCM": 35.3}, "range_over_the_methods_kJ_per_mol": 14.4, "that_range_as_percent_of_ωB97M-V's_barrier": 35, "by_ωB97M-V_it_runs": "from intermediate 5 to saddle 6", "its_parts_by_ωB97M-V_kJ_per_mol": {"energy_in_a_vacuum": -44.3, "the_continuum": 102.4, "zero_point_energy": -11.6, "thermal_enthalpy": 3.9, "minus_T_times_entropy": -9.0}, "the_same_rise_by_the_structures'_B3LYP-D4_kJ_per_mol": 44.3}, "rates": [{"celsius": 25, "barrier_by_ωB97M-V_kJ_per_mol": 41.3, "log10_of_the_rate_per_second_with_1_mol_per_L_of_etchant": {"ωB97M-V": 5.6, "PBE0-D3(BJ)": 4.8, "r²SCAN-D4": 5.1, "LC-ωPBE-D3(BJ)": 4.1, "ωB97M-V in C-PCM": 6.6}}, {"celsius": 80, "barrier_by_ωB97M-V_kJ_per_mol": 40.0, "log10_of_the_rate_per_second_with_1_mol_per_L_of_etchant": {"ωB97M-V": 6.9, "PBE0-D3(BJ)": 6.3, "r²SCAN-D4": 6.6, "LC-ωPBE-D3(BJ)": 5.7, "ωB97M-V in C-PCM": 7.7}}, {"celsius": 160, "barrier_by_ωB97M-V_kJ_per_mol": 39.1, "log10_of_the_rate_per_second_with_1_mol_per_L_of_etchant": {"ωB97M-V": 8.2, "PBE0-D3(BJ)": 7.8, "r²SCAN-D4": 8.1, "LC-ωPBE-D3(BJ)": 7.3, "ωB97M-V in C-PCM": 8.2}}], "net_reaction": {"about": "That bond's reaction with the neutral reagent, between separate molecules in the continuum with no explicit water, each at 1 mol/L but for water, which is pure. The form of N[Si](N)(F)OP(=O)(O)O that is used has NH₃(Si) and O(P) in place of the named form's NH₂(Si) and OH(P), since none was found that is clearly lower by ωB97M-V. Against eight measured equilibria, ωB97M-V's net reactions are 28 kJ/mol (109%) too favourable for the four in which HF replaces a borate's OH, and 6 (47%) off on average for the rest.", "smiles": "N[Si](N)(N)F + O=P(O)(O)O >> N + N[Si](N)(F)OP(=O)(O)O", "free_energy_at_25_C_kJ_per_mol": {"ωB97M-V": -47.9, "PBE0-D3(BJ)": -51.2, "r²SCAN-D4": -55.9, "LC-ωPBE-D3(BJ)": -50.5, "CCSD(T)": -50.5, "ωB97M-V in C-PCM": -42.9}, "energy_without_thermal_terms_by_ωB97M-V_kJ_per_mol": -68.3}, "other_saddles_or_held_points": {"about": "These are the structures' own B3LYP-D4 energies, with no thermal terms, above the reactants' complex. None is on the paths above.", "list": [{"between": ["an adduct", "an adduct"], "is_a_saddle": true, "energy_kJ_per_mol": -50.7, "changing_bonds_ang": ["N–H 1.26", "O–H 1.24"]}, {"between": ["intermediate 5", "an adduct"], "is_a_saddle": true, "energy_kJ_per_mol": -32.8, "changing_bonds_ang": ["Si–O 2.87"]}, {"between": ["an adduct", "an adduct"], "is_a_saddle": true, "energy_kJ_per_mol": -13.7, "changing_bonds_ang": ["N–H 1.40", "O–H 1.13"]}, {"between": ["an adduct", "an adduct"], "is_a_saddle": true, "energy_kJ_per_mol": -3.4, "changing_bonds_ang": ["O–H 1.02", "O–H 1.22", "O–H 1.19"]}, {"between": ["the reactants' complex", "an adduct"], "is_a_saddle": true, "energy_kJ_per_mol": 17.8, "changing_bonds_ang": ["Si–O 3.06"]}, {"between": ["the reactants' complex", "an adduct"], "is_a_saddle": true, "energy_kJ_per_mol": 22.5, "changing_bonds_ang": ["Si–O 2.99"]}]}, "starts_in_the_search": 8351, "series": ["Si–NH₂, with NH₂ or F on the centre, in which what changes is the number of F groups on the centre", "Si(NH₂)₂F–NH₂ with each etchant"], "structures_ang": {"the separate cluster": ["N -1.068 -1.245 0.140", "Si -0.174 0.197 0.109", "N 1.310 -0.103 0.890", "N -0.053 0.845 -1.459", "F -0.991 1.392 0.891", "H -2.045 -1.271 -0.142", "H -0.846 -1.994 0.792", "H 2.080 0.554 0.775", "H 1.338 -0.533 1.813", "H 0.386 0.311 -2.205", "H 0.062 1.846 -1.604"], "the reactants' complex": ["N -2.342 0.338 0.032", "Si -1.951 -0.945 1.069", "N -1.615 -2.350 0.235", "F -3.020 -1.298 2.219", "N -0.587 -0.284 2.053", "O 1.383 0.199 0.219", "P 1.106 1.442 -0.608", "O -0.129 1.125 -1.590", "O 0.855 2.700 0.171", "O 2.276 1.717 -1.639", "O 3.023 -0.416 -2.986", "O 1.983 -2.074 -1.090", "O -0.854 2.491 2.281", "H -3.064 0.172 -0.672", "H -2.465 1.269 0.436", "H -1.101 -2.352 -0.644", "H -1.669 -3.273 0.660", "H -0.354 -0.852 2.877", "H 0.275 -0.202 1.444", "H 1.158 -2.514 -1.347", "H 1.701 -1.277 -0.568", "H -0.759 0.705 2.369", "H 2.563 0.914 -2.183", "H 2.544 -0.495 -3.825", "H 2.646 -1.124 -2.401", "H -0.929 0.814 -1.090", "H -0.460 2.941 3.043", "H -0.214 2.629 1.534"], "saddle 1": ["N 2.749 0.705 0.637", "Si 2.743 -0.594 -0.423", "N 1.771 -1.911 -0.055", "F 4.261 -1.117 -0.579", "N 2.450 -0.041 -2.148", "O -1.948 1.706 -1.133", "P -0.928 0.477 -1.186", "O -0.177 0.585 -2.484", "O -1.835 -0.837 -1.274", "O -0.092 0.436 0.070", "O -1.417 0.235 2.350", "O -3.166 2.003 1.216", "O -2.819 -1.703 1.042", "H 1.866 1.172 0.832", "H 3.551 1.330 0.689", "H 1.908 -2.806 -0.523", "H 0.795 -1.743 0.181", "H 3.028 0.769 -2.408", "H 2.654 -0.779 -2.836", "H -2.414 1.833 -0.252", "H 1.432 0.237 -2.305", "H -2.202 -1.166 -0.399", "H -0.869 0.249 3.149", "H -0.802 0.319 1.566", "H -2.583 1.460 1.799", "H -3.092 2.910 1.552", "H -2.340 -1.123 1.681", "H -2.525 -2.605 1.242"], "intermediate 1": ["N -0.737 1.568 -1.344", "Si -0.933 0.861 0.236", "N -1.791 1.415 1.627", "F -2.247 -0.078 -0.279", "N 0.664 1.873 0.850", "O -0.825 -2.788 1.246", "P 0.042 -2.051 0.299", "O -0.370 -2.335 -1.198", "O 1.549 -2.475 0.468", "O 0.060 -0.504 0.485", "O -1.692 -1.012 3.330", "O 0.730 -0.424 -2.651", "O 3.004 -1.158 -1.259", "H -1.572 1.584 -1.929", "H -0.242 2.453 -1.444", "H -2.809 1.390 1.595", "H 0.941 1.599 1.798", "H 0.529 2.889 0.865", "H 1.477 1.691 0.253", "H -1.475 2.216 2.169", "H 0.032 -1.691 -1.861", "H 2.180 -1.982 -0.158", "H -1.701 -0.169 2.824", "H 2.286 -0.796 -1.832", "H 0.238 0.364 -2.272", "H 0.639 -0.374 -3.615", "H -1.415 -1.680 2.669", "H 3.439 -0.384 -0.871"], "saddle 2": ["N -2.998 0.484 -0.826", "Si -1.425 0.064 -0.353", "N -0.591 -1.499 -0.232", "F -0.849 0.247 -1.960", "N -2.065 -0.153 1.497", "O 2.001 2.038 -0.344", "P 1.194 1.135 0.655", "O 1.595 -0.361 0.400", "O 1.426 1.592 2.051", "O -0.321 1.228 0.239", "O 3.135 -0.949 -1.909", "O 0.023 -0.262 3.583", "O 1.633 1.190 -2.769", "H -3.803 0.533 -0.210", "H -3.224 0.707 -1.791", "H -0.913 -2.172 0.466", "H -0.463 -1.990 -1.118", "H -1.312 -0.326 2.188", "H -2.537 0.699 1.819", "H 1.886 1.776 -1.325", "H 0.712 -0.987 0.148", "H -2.747 -0.912 1.601", "H 2.900 -1.842 -2.204", "H 2.676 -0.836 -1.049", "H 0.570 -1.061 3.613", "H 0.591 0.412 3.144", "H 0.718 0.866 -2.647", "H 2.189 0.380 -2.665"], "intermediate 2": ["N -1.239 -0.476 -1.894", "Si 0.483 -0.510 -1.018", "N 0.180 -2.082 -0.411", "F 1.188 -0.224 -2.467", "N 2.235 -0.479 -0.221", "O 0.937 2.752 1.211", "P -0.100 1.671 1.139", "O -1.546 2.069 1.254", "O 0.064 0.893 -0.247", "O 0.274 0.579 2.247", "O 3.160 2.272 -0.260", "O -3.062 -0.001 0.403", "O -1.375 -1.505 2.023", "H -1.416 -1.275 -2.511", "H -1.338 0.364 -2.473", "H 0.930 -2.653 -0.027", "H -0.845 -1.863 1.276", "H 2.673 0.458 -0.329", "H 2.876 -1.165 -0.631", "H -0.543 -2.674 -0.816", "H -2.004 -0.435 -1.197", "H 2.209 -0.665 0.788", "H 3.038 2.697 -1.122", "H 2.353 2.520 0.265", "H -4.015 0.161 0.465", "H -2.617 0.835 0.709", "H -2.130 -1.071 1.562", "H -0.370 -0.191 2.281"], "saddle 3": ["N 0.196 -1.717 -0.340", "Si 0.989 -0.033 -0.658", "N 2.371 0.033 0.363", "F 1.650 -0.746 -2.022", "N 0.933 1.554 -1.697", "O -0.146 1.488 2.712", "P -0.962 0.540 1.692", "O -0.861 -0.893 2.146", "O -2.322 1.154 1.558", "O -0.196 0.714 0.314", "O -1.278 -0.112 -2.284", "O -3.476 0.668 -0.849", "O 1.801 -1.629 2.713", "H -0.563 -1.861 -1.016", "H -0.219 -1.756 0.609", "H 0.715 1.120 2.974", "H 2.450 0.836 0.986", "H 1.747 1.660 -2.311", "H 0.097 1.510 -2.296", "H 0.853 2.399 -1.122", "H 3.279 -0.165 -0.055", "H -1.538 -0.600 -3.078", "H -2.119 0.123 -1.817", "H 0.856 -2.493 -0.448", "H -3.094 0.842 0.052", "H -4.132 -0.032 -0.714", "H 0.836 -1.456 2.669", "H 2.129 -1.151 1.918"], "intermediate 3": ["N 0.840 -1.541 0.927", "Si 0.721 -0.400 -0.607", "N 2.062 0.652 -0.057", "F 1.687 -1.514 -1.446", "N 0.468 0.539 -2.294", "O -0.899 2.106 2.018", "P -1.466 0.788 1.302", "O -1.334 -0.395 2.230", "O -2.849 1.115 0.800", "O -0.517 0.597 0.055", "O -0.736 -1.562 -1.144", "O -3.070 -0.458 -1.392", "O 1.672 1.579 2.484", "H 0.715 -2.529 0.694", "H 0.100 -1.284 1.614", "H 2.992 0.284 -0.263", "H 1.879 1.163 1.582", "H 1.312 0.501 -2.873", "H -0.297 0.165 -2.864", "H 0.254 1.529 -2.139", "H 2.036 1.599 -0.437", "H -0.560 -2.208 -1.847", "H -1.669 -1.167 -1.272", "H 1.746 -1.455 1.396", "H -3.100 0.145 -0.597", "H -3.803 -1.082 -1.273", "H 0.063 1.976 2.281", "H 1.751 0.856 3.124"], "saddle 4": ["N 0.868 -1.989 -0.107", "Si 0.864 -0.073 -0.511", "N 1.787 0.256 1.025", "F 2.204 -0.353 -1.496", "N 0.854 1.748 -1.090", "O -0.095 -0.475 2.541", "P -1.336 -0.127 1.621", "O -2.227 -1.338 1.441", "O -2.025 1.135 2.091", "O -0.668 0.190 0.215", "O -0.187 -0.534 -2.035", "O -2.335 -1.751 -1.261", "O -0.564 3.208 1.038", "H 1.109 -2.547 -0.932", "H -0.042 -2.333 0.219", "H 0.842 -0.163 2.003", "H 1.975 1.244 1.210", "H 0.356 1.867 -1.978", "H 0.370 2.350 -0.394", "H 1.797 2.124 -1.232", "H 2.689 -0.222 1.091", "H -1.056 -1.028 -1.801", "H 0.256 -0.995 -2.767", "H 1.547 -2.244 0.617", "H -2.336 -1.665 -0.266", "H -2.335 -2.703 -1.443", "H -1.170 3.914 0.769", "H -1.142 2.505 1.433"], "intermediate 4": ["N 0.938 -1.895 0.086", "Si 0.768 -0.093 -0.578", "N 1.780 0.464 0.964", "F 2.174 -0.319 -1.469", "N 0.693 1.706 -1.213", "O -0.371 -0.942 2.421", "P -1.439 -0.243 1.577", "O -2.585 -1.170 1.160", "O -1.913 1.082 2.166", "O -0.709 0.150 0.189", "O -0.187 -0.689 -2.038", "O -2.382 -1.726 -1.399", "O -0.617 3.129 0.969", "H 1.905 -2.234 0.111", "H 0.407 -2.574 -0.468", "H 1.315 0.078 1.805", "H 1.815 1.479 1.099", "H 0.097 1.778 -2.044", "H 0.272 2.325 -0.491", "H 1.605 2.092 -1.477", "H 2.751 0.136 0.961", "H -1.113 -1.151 -1.822", "H 0.278 -1.168 -2.744", "H 0.557 -1.926 1.051", "H -2.487 -1.554 -0.404", "H -2.385 -2.690 -1.506", "H -0.081 3.568 1.645", "H -1.086 2.388 1.448"], "saddle 5": ["N 0.875 -1.539 0.146", "Si 0.964 0.240 -0.592", "N 2.312 0.692 0.722", "F 2.209 -0.277 -1.617", "N 1.151 2.021 -1.336", "O 0.487 1.259 2.742", "P -0.704 0.702 1.960", "O -0.881 -0.811 2.224", "O -1.989 1.487 2.113", "O -0.303 0.810 0.391", "O -0.222 -0.172 -1.853", "O -2.545 -0.660 -1.433", "O -2.633 -2.004 0.733", "H 0.431 -2.185 -0.513", "H 0.284 -1.528 1.005", "H 1.835 0.972 1.613", "H 2.916 1.468 0.437", "H 2.019 2.153 -1.866", "H 0.381 2.212 -1.985", "H 1.112 2.758 -0.625", "H 2.948 -0.081 0.938", "H 0.112 -0.634 -2.636", "H -1.412 -0.412 -1.631", "H 1.781 -1.952 0.384", "H -3.024 0.175 -1.301", "H -2.620 -1.191 -0.548", "H -1.984 -1.536 1.362", "H -3.499 -1.966 1.166"], "intermediate 5": ["N 0.844 -1.580 0.894", "Si 0.623 -0.475 -0.670", "N 2.123 0.605 -0.045", "F 1.773 -1.420 -1.495", "N 0.516 0.671 -2.240", "O -1.141 1.866 2.203", "P -1.481 0.699 1.311", "O -1.584 -0.655 1.970", "O -2.859 1.074 0.582", "O -0.430 0.633 0.133", "O -0.684 -1.462 -1.216", "O -3.225 -0.647 -1.414", "O 1.551 1.893 2.514", "H 0.939 -2.565 0.631", "H -0.017 -1.487 1.469", "H 2.986 0.056 0.013", "H 1.949 1.016 0.895", "H 1.328 0.588 -2.860", "H -0.304 0.413 -2.797", "H 0.406 1.663 -2.010", "H 2.344 1.399 -0.653", "H -0.417 -2.213 -1.764", "H -2.298 -1.012 -1.387", "H 1.639 -1.364 1.503", "H -3.090 0.430 -0.151", "H -3.799 -1.391 -1.176", "H 0.558 1.908 2.463", "H 1.752 1.358 3.296"], "saddle 6": ["N 0.858 -1.698 1.025", "Si 0.892 -0.542 -0.493", "N 0.609 0.289 -2.177", "F 1.529 -1.813 -1.329", "N -1.349 -2.524 -1.070", "O -1.397 2.289 0.895", "P -1.238 0.835 1.229", "O -0.495 0.459 2.481", "O -2.681 0.131 1.356", "O -0.590 0.106 -0.024", "O 2.139 0.427 -0.048", "O -0.221 2.978 -1.467", "O 2.135 1.126 2.581", "H 1.761 -2.134 1.232", "H 0.185 -2.450 0.836", "H 0.318 1.279 -2.042", "H -0.131 -0.169 -2.719", "H -1.608 -2.036 -1.930", "H -1.305 -3.517 -1.310", "H -2.140 -2.411 -0.432", "H 1.449 0.279 -2.764", "H -3.312 0.402 0.669", "H 2.223 0.693 0.904", "H 0.533 -1.198 1.866", "H -0.684 2.769 -0.614", "H -0.900 3.377 -2.030", "H 1.160 0.975 2.668", "H 2.260 2.078 2.709"], "the products' complex": ["N -0.053 -1.038 2.044", "Si 0.742 0.434 1.127", "N 1.554 1.964 0.267", "F 1.014 1.155 2.568", "N 0.800 -1.668 -2.207", "O -3.108 0.224 0.253", "P -1.810 0.048 -0.517", "O -1.340 -1.407 -0.599", "O -1.771 0.764 -1.859", "O -0.669 0.816 0.383", "O 1.875 -0.607 0.526", "O 0.799 1.203 -2.470", "O -2.672 -0.019 2.899", "H -0.898 -0.741 2.566", "H 0.577 -1.520 2.692", "H 1.455 1.871 -0.761", "H 1.073 2.831 0.528", "H 0.618 -2.209 -3.058", "H -0.064 -1.654 -1.574", "H 1.594 -2.077 -1.706", "H 2.546 2.104 0.483", "H 1.013 -0.681 -2.454", "H 2.584 -0.273 -0.042", "H -0.381 -1.719 1.347", "H 0.904 1.685 -3.303", "H -0.188 1.123 -2.317", "H -2.900 0.059 1.930", "H -3.295 -0.669 3.254"]}, "run_times": ["search by a learned potential (OrbMol-v2) plus a model of solvation (28 atoms): 807 s on 32 vCPUs (AMD EPYC).", "convergence of saddles, with the descents to their ends, by B3LYP-D4 in C-PCM water, in PySCF, 13 runs (28 atoms): 312 to 1,649 s each on 8 vCPUs (AMD EPYC, Intel Xeon).", "relaxation of the lowest candidates by B3LYP-D4 in C-PCM water, in PySCF, 12 runs (15 to 28 atoms): 72 to 538 s each on 8 vCPUs (AMD EPYC, Intel Xeon).", "vibrations by B3LYP-D4 in C-PCM water, in PySCF, 13 runs (28 atoms): 485 to 793 s each on 32 vCPUs (AMD EPYC, Intel Xeon).", "def2-TZVPD single points in PySCF, in four functionals in SMD water, and in ωB97M-V also in C-PCM and a vacuum, 18 runs (28 atoms): 510 to 920 s each on 8 vCPUs (AMD EPYC, Intel Xeon).", "search by a learned potential (OrbMol-v2) plus a model of solvation, 6 runs (11 to 17 atoms): 65 to 428 s each on 16 vCPUs (AMD EPYC, Intel Xeon).", "relaxation of the lowest candidates by B3LYP-D4 in C-PCM water, in PySCF, 5 runs (4 to 17 atoms): 19 to 276 s each on 4 vCPUs (AMD EPYC, Intel Xeon).", "vibrations by B3LYP-D4 in C-PCM water, in PySCF, 3 runs (4 to 11 atoms): 12 to 154 s each on 4 vCPUs (AMD EPYC).", "vibrations by B3LYP-D4 in C-PCM water, in PySCF, 4 runs (15 to 17 atoms): 212 to 236 s each on 16 vCPUs (AMD EPYC, Intel Xeon).", "def2-TZVPD single points in PySCF, in four functionals in SMD water, and in ωB97M-V also in C-PCM and a vacuum, 7 runs (4 to 17 atoms): 14 to 342 s each on 4 vCPUs (AMD EPYC, Intel Xeon).", "search by a learned potential (OrbMol-v2) plus a model of solvation, 2 runs (4 to 8 atoms): 14 to 161 s each on 4 vCPUs (AMD EPYC)."]}